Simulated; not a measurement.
{"property": "adsorption energy", "adsorbate": "H2O", "adsorbate_name": "water", "adsorbate_formula": "H2O", "surface": "bare α-Al₂O₃(0001)", "series": ["Adsorption of the hydrides of C, N, O and F on bare α-Al₂O₃(0001), changing the element", "Adsorption of the hydrides of group 16 on bare α-Al₂O₃(0001), changing the element", "Adsorption of water and the alcohols, ROH, on bare α-Al₂O₃(0001), changing the group R", "Adsorption of OHx on bare α-Al₂O₃(0001), changing the number of H", "Adsorption of oxidants on bare α-Al₂O₃(0001), changing the oxidant", "Adsorption of H2O on bare oxides, changing the oxide", "Adsorption of H2O on bare Al₂O₃, changing its form and face", "Adsorption of H2O on α-Al₂O₃(0001), changing how the surface is ended"], "definition": "The energy of the slab with one adsorbate, less those of the relaxed clean slab and the free adsorbate, so that a negative one means binding. It has no zero-point, thermal or spin–orbit term.", "method": "Plane-wave PAW DFT, with a dipole correction and Gaussian smearing of 0.01 eV, extrapolated to none. r²SCAN+rVV10 relaxed the slabs at a cutoff of 570 eV with the Γ point. rev-vdW-DF2, RPBE-D3, HSE06-D3 and ωB97M-V are self-consistent single points on those structures, at 510 eV (570 for ωB97M-V). D3 is the dftd3 library's, with zero damping for RPBE and Becke–Johnson damping for HSE06. The free adsorbate is in a box, at Γ. The DFT code's cutoffs are the middle of a smooth edge, and its single points have its search for lower electronic states. The slab's runs have no spin, and that with the adsorbate was tested for a magnetic state.", "slab": "The slab was cut from the bulk crystal, with 4 Al–O₃–Al layers, of which the lowest is held. Its back is bare and relaxed. Its cell has 56 Al and 84 O, and one adsorbate on one side, which is 0.73 per nm².", "search": "The learned potential PET-MAD with D3 and another learned potential proposed poses from 208 starts and 32 further moves. DFT took a few steps in 10 trials, and went on to relax 4. The search was for the whole molecule, and didn't look for its reactions, whose products may lie much lower. Starts were put in contact, so a barrier may lie between the gas and a structure here.", "known_errors": "Against 25 measured energies of small molecules on bare MgO, TiO₂ and ZnO, r²SCAN+rVV10 passed our check. It missed them by 0.12 eV on average (20% of their mean), always binding too strongly, and changes between like cases by 0.08 eV (23%). The other methods' errors in the energies were 9% in rev-vdW-DF2, 17% in RPBE-D3, 24% in HSE06-D3 and 19% in ωB97M-V. In 76 adsorptions of molecules on silicon and, less often, its oxide and nitride, mostly weak ones, the mean differences from our values corrected to CCSD(T) were 8% (0.05 eV) for r²SCAN+rVV10, 10% for rev-vdW-DF2, 12% for ωB97M-V, 15% for RPBE-D3 and 17% for HSE06-D3. In 70 random cases, two searches that were at least as thorough as this one differed by over 0.05 eV in five (by up to 1.2 eV, or about 50%), and in a sixth only one of them found a minimum with the molecule whole. So a lower structure is missed in a few per cent or more. In 25 cases, 1.3 to 2 times the area moved the energy by 0.02 eV on average (1%), and 0.19 at most. In 27 cases on nine crystalline faces, a slab half as thick again moved it by 0.01 eV on average (1%) and 0.08 at most, but on rutile TiO₂(110) the thickness moved it by up to 0.3 eV (12%).", "adsorption_energy_eV": {"r²SCAN+rVV10": -1.43, "rev-vdW-DF2": -1.27, "RPBE-D3": -1.16, "HSE06-D3": -1.38, "ωB97M-V": -1.37}, "agreement": "The 5 functionals agree on the sign. They span 0.27 eV, or 19% of r²SCAN+rVV10's value.", "log10_of_the_desorption_rate_per_s": {"about": "Only an estimate, which takes the binding energy for the barrier. Its prefactor of 1e15 per second is assumed, and could be off by two or three powers of ten. Each 0.1 eV of error in the energy is about another, and r²SCAN+rVV10 mostly binds too strongly, so the true rate is probably higher, and may lie outside the range. A reaction may come first.", "150 °C": {"r²SCAN+rVV10": -2, "range_over_the_functionals": [-2, 1]}, "300 °C": {"r²SCAN+rVV10": 2, "range_over_the_functionals": [2, 5]}}, "in_r²SCAN+rVV10": {"geometry": {"about": "A bond here is a distance within 0.4 Å of the sum of two covalent radii, or 0.3 Å with H.", "binding": "Its O is bonded to 1 Al of the surface.", "bonds_to_the_surface": {"adsorbate O (which had bonds to 2 H) to surface Al (which had bonds to 3 O)": {"ang": [1.93], "bond_index_ICOBI": [0.36]}}, "height_of_its_lowest_O_over_the_outermost_Al_and_O_ang": 2.22, "its_most_changed_bonds_free_and_adsorbed_ang": {"O–H": [[0.96, 0.972], [0.96, 0.968]]}, "angles_free_and_adsorbed_deg": {"at its bonded O": [[104.4], [106.0]]}, "largest_move_in_the_slab_but_for_H_ang": {"Al": 0.27}, "shortest_distance_to_its_periodic_images_ang": 11.04}, "parts_of_the_energy_eV": {"straining_the_slab": 0.22, "straining_the_adsorbate": 0.01, "joining_the_two_in_those_shapes": -1.66}, "rVV10's_term_within_the_whole_eV": -0.1, "bader_charges_e": {"net_on_the_adsorbate's_atoms": 0.01, "at_its_closest_bonds_before_and_after": {"adsorbate O (which had bonds to 2 H)": [-1.14, -1.26], "surface Al (which had bonds to 3 O)": [2.55, 2.58]}}, "dipole_of_the_free_adsorbate_debye": 1.84, "shift_of_the_vacuum_level_on_adsorption_eV": -0.38, "vibrations": {"about": "Harmonic and unscaled. The slab is fixed but for atoms bonded to the adsorbate (unless 6.5 or more times as heavy as their partner), so some modes are partly the slab's. The zero-point change is with all of it fixed. The adsorbed list has only modes with over 12% of their kinetic energy on the adsorbate. Modes against the surface are rough, and those under 100 cm⁻¹ aren't listed.", "free_per_cm": [3914, 3808, 1639], "adsorbed_per_cm": [3767, 3668, 1622, 765, 698, 579, 544, 478, 270, 176], "change_of_zero_point_energy_on_adsorption_eV": 0.11}, "structure": {"about": "In Å, from the slab's nearest atom, with z along the outward normal.", "cell_ang": [[12.576, 0.0, 0.0], [-6.288, 10.891, 0.0], [0.0, 0.0, 24.0]], "adsorbate": ["O 0.13 -0.52 1.85", "H 0.91 -1.11 1.80", "H -0.63 -1.11 2.01"], "nearest_atoms_of_the_slab": ["Al 0.00 0.00 0.00", "O 1.56 -0.58 -0.43", "O -1.29 -1.05 -0.43", "O 0.61 -2.99 -0.37", "O -0.27 1.63 -0.41", "O 3.19 -2.62 -0.40", "Al 1.78 -2.05 -1.55", "Al -0.90 -2.57 -1.27", "O -2.01 -3.69 -0.40", "Al 2.68 0.52 -1.28"]}}, "orbital_levels_from_the_vacuum_eV": {"about": "A thin slab's edges differ from a thick crystal's, and may be those of either face. An empty level within 1.2 eV of the vacuum is left out.", "r²SCAN+rVV10": {"clean_slab_over_the_whole_zone": {"highest_filled": -6.63, "lowest_empty": -1.29}, "free_adsorbate": {"highest_filled": -7.59}, "with_the_adsorbate_on_the_mesh": {"highest_filled": -6.24, "shares_of_those_on_the_adsorbate": [0.0]}}, "HSE06": {"clean_slab_over_the_whole_zone": {"highest_filled": -7.37}, "free_adsorbate": {"highest_filled": -8.68}, "with_the_adsorbate_on_the_mesh": {"highest_filled": -6.98, "shares_of_those_on_the_adsorbate": [0.0]}}}, "runs_below": "They are those on the slab with its adsorbate, and any that ran out of memory. The references' had like inputs, and are left out with their warnings. The first steps were stopped after six on purpose, which the DFT code can call a failure.", "run_times": ["relaxations with a learned potential, and not DFT, 2 runs (143 atoms): 1 to 23 s each on one shared H100.", "anneals by molecular dynamics, and relaxations with a learned potential, and not DFT (143 atoms): 36 s on one shared H100.", "search for poses with the learned potential PET-MAD-S 1.6.0 and D3 (143 atoms): 1,123 s on 16 vCPUs (AMD EPYC).", "r²SCAN+rVV10 first steps from several poses in the DFT code, 3 runs (143 atoms): 89 to 182 s each on 8 vCPUs (AMD EPYC).", "r²SCAN+rVV10 relaxation, 3 runs (143 atoms): 47 to 65 s each on 8 vCPUs (AMD EPYC).", "r²SCAN+rVV10 forces at displaced structures, for vibrations, in the DFT code (143 atoms): 448 s on 8 vCPUs (AMD EPYC).", "r²SCAN+rVV10 single point (143 atoms): 137 s on 8 vCPUs (AMD EPYC).", "rev-vdW-DF2 and RPBE single points (143 atoms): 21 s on 8 vCPUs (AMD EPYC).", "HSE06 single point (143 atoms): 15 s on one H200.", "ωB97M-V single point (143 atoms): 17 s on one H200."]}